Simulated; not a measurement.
{"formula": "Sc3Cu2Au", "space_group": "P4/mmm", "property": "Mössbauer parameters", "of": {"nucleus": "197Au"}, "method": {"name": "r²SCAN", "program": "dft", "known_error": "Those of linear gold(I) were 11 to 38% too small, and those of square-planar gold(III) up to 1.9 mm/s off, most of all where the measured one is near zero."}, "notes": ["Spin–orbit coupling is left out, which can move the gradients at and beside Au. In our tests it moved some heavy elements' by next to nothing, and Bi's in Bi₂Se₃ by over half.", "The line was fitted to shifts from −1.47 to +2.45 mm/s, so one outside that range may be further off."], "values": {"sites": {"Au": {"isomer_shift_mm_per_s": null, "quadrupole_splitting_mm_per_s": -1.11, "Vzz_1e21_V_per_m2": -10.4, "asymmetry": 0, "Vzz_axis": "along c"}}}, "structure": {"cell": {"a": 3.295, "c": 9.822}, "sites": [["Sc", "1a", 0, 0, 0], ["Sc", "2g", 0, 0, 0.3229], ["Cu", "2h", 0.5, 0.5, 0.161], ["Au", "1d", 0.5, 0.5, 0.5]], "relaxed_in": "r²SCAN", "starting_structure": "a calculated one from the Alexandria database"}, "ground_state": {"method": "r²SCAN", "program": "dft", "energy_above_hull_meV_per_atom": 15, "magnetic_order": "none"}, "notes_on_the_results": {"notes": ["The parameters are for atoms at rest. Velocities are for the γ ray of 77.3 keV. The splitting has the sign of eQVzz, for the ground level's tabulated quadrupole moment Q of +547 mb (Stone, IAEA, INDC(NDS)-0833, 2021).", "At Au the isomer shift comes out as +5.98 mm/s.", "By Löwdin's projections in the DFT code, Au's d orbitals hold 9.59 electrons, and dxy + dx²−y² − (dxz + dyz)/2 − dz² is +0.02, with z along the axis of Vzz. These counts move charge from anions to cations, so they compare only between sites with like neighbours, and to about 0.03 electron. A positive imbalance makes Vzz more positive, but uneven p orbitals, which aren't counted, often outweigh it.", "The isomer shift is against a source in Pt, from the density at the nucleus by a straight line that is fitted to the measured shifts of 12 sites. It misses those by nearly a fifth of their range, so the shift isn't given as a value."]}, "run_times": {"this_property": ["r²SCAN single point with electric field gradients (6 atoms, 3,888 k-points): 45 s on 4 vCPUs (Intel Xeon).", "r²SCAN single point with electric field gradients on a coarser k-mesh as a check (6 atoms, 1,800 k-points): 26 s on 4 vCPUs (Intel Xeon).", "r²SCAN single point (6 atoms, 864 k-points): 16 s on 4 vCPUs (AMD EPYC).", "Together these used 5.8 vCPU-minutes."]}}